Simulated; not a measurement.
{"defect": "interstitial H", "place": "2.1 Å into the amorphous SiO₂ from interface 2, the first interface of SiO₂ with ZrO₂", "stack": "ZrO₂/SiO₂ on Si(001)", "series": ["interstitial H in a stack of ZrO₂/SiO₂ on Si(001), by its depth at interface 2, the first interface of SiO₂ with ZrO₂"], "model": "The clean cell has 289 atoms and is 10.9 × 10.9 Å in the plane. It repeats 16 Å of Si, 6 Å of amorphous SiO₂, 10 Å of amorphous ZrO₂ and 6 Å of amorphous SiO₂, with no vacuum. The cell is a periodic stack of 16 Å of Si(001), at its own r²SCAN lattice in the plane, and 10 Å of amorphous ZrO₂, of about 5.5 g/cm³, with 6 Å of amorphous SiO₂ between them on each side. The channel's two faces have 24 Si–O and 4 Si–H bonds, and 2 Si–Si between their own atoms. The film has just enough oxygen to close every shell. The learned potentials NEP89 and PET-MAD melted the film and cooled it over about 160 ps, with restraints that kept the faces' chosen bonds, the layers and a small dipole, and kept it from crystallising. It was chosen from several such quenches for a clean gap and a weak field in the channel, in r²SCAN, as HfO₂/SiO₂ on Si(001), whose elements were then changed. r²SCAN made and undid 12 defects in it, to let it settle, and relaxed its atoms and its period. A real interface has many local structures, and this is only one model.", "method": "Plane-wave PAW DFT in our DFT code, with waves that fade out about a cutoff of 510 eV and end at 561, the one k-point (¼, ¼, ¼) and 0.01 eV of Gaussian smearing. The meta-GGA r²SCAN and the screened hybrid HSE06 each relaxed all the atoms, at a fixed lattice. The learned potential PET-MAD, which knows no charge, relaxed 82 starts near this site and proposed 26 forms. Rough neutral single points, and then the relaxed states' orbitals, suggested which charges could be stable with the Fermi level between about -1.6 and 2.7 eV on HSE06's scale below. No charge past ±4 was tried, nor past ±2 in a cell that differs from the clean one only by an O atom or an added H. r²SCAN relaxed the likeliest forms, and some that were built by rule, with the charge +1, 0 or −1. In each charge that it held, it also relaxed any new form among the lowest two that another learned potential found from those forms and 32 or more distortions. That search had two rounds, whose starts and forms are counted together, repeats included. The second had more and other distortions, and handed up to twice as many forms to r²SCAN. HSE06 relaxed the lowest of them and further starts, with the charge +1 or −1. Each charge's lowest state was then solved again, in every functional, with a free spin and a search for lower electronic states. A charge counts only if it stays at the defect. Its periodic images are removed by this study's own solution of Komsa and Pasquarello's model, with a Gaussian charge and a fitted dipole between layers of calculated permittivity, lined up at the far atoms. As a check, HSE06 relaxed each state again in a cell of twice the area, without that search. A layer's band edges are calculated apart, in the same functional on a k-mesh, and lined up by the potential at its inner atoms. They are the bulk material's, and lack a thin layer's confinement, though a monolayer's are those of the lone sheet. A crystal's have r²SCAN's shift from spin–orbit coupling, which nothing else has, and a glass's lie in the tails of its bands. No energy has vibrations or temperature.", "known_errors": "Against 10 measured levels of dangling bonds at Si and SiC under SiO₂, HSE06 was 0.58 eV off on average (28% of the gap). That failed our check, as it did no better between like cases than predicting no change. On Si its +1/0 levels were on average 0.31 eV too low (28%), and its 0/−1 levels 0.13 eV too high (12%). On SiC those of a C adatom over a second-layer C, which may not be the measured centre, were 2.01 eV too high (62%). Against 46 measured levels of main-group defects in bulk crystals, placed in the middle of such stacks' channels, HSE06 gave a value for 43, and was 0.13 eV off on average (7% of the gap). That missed our marks, but beat predicting no change between like cases. Against 24 measured levels of transition metals placed likewise, HSE06 was 0.18 eV off on average (13% of the gap). That passed our check. Against 9 measured levels in insulators, which are less surely assigned, HSE06 gave a value for 7, and was 0.54 eV off on average (8% of the insulator's calculated gap), mostly too low. That missed our marks, but beat predicting no change between like cases. Against 36 measured valence offsets at insulators, HSE06 was 0.73 eV off on average (36% of their size), mostly too low. That missed our marks, but beat predicting no change between like cases. HSE06's isotropic hyperfine couplings were a median of 22% from 9 measured ones. That missed our marks, but beat predicting no change between like cases. This stack's HSE06 barrier for holes from Si into amorphous SiO₂, as a mean over its interfaces, is 0.61 eV (14%) under the median of 4 laboratories' measurements. This stack's HSE06 barrier for electrons from the valence edge of Si into amorphous SiO₂, as a mean over its interfaces, is 0.63 eV (15%) under the median of 2 laboratories' measurements. A 4×4 k-mesh moved r²SCAN's formation energies of seven defects by up to 0.03 eV (about 1%) in a stack on Si that is 12 Å wide, and a Si vacancy's by 0.18 eV (about 5%) in one of 11 Å. The search for forms had one round unless the method says two, and it can miss a lower one, above all in a glass. After one round, a harder search put some charge over 0.1 eV lower in r²SCAN in 18 of 70 random defects, by 0.55 eV on average (19% of those formation energies) and up to 1.3. After two, a third round did so in 8 of 50 others, by 0.47 eV on average (23% of those formation energies) and up to 1.0. A state with fewer than two unpaired electrons had our DFT code's light search for lower electronic states, and its standard one lowered none of 180 such states. In 139 defects, VASP's r²SCAN levels on the same structures differed by 0.02 eV on average (0.8% of the first layer's HSE06 gap).", "notes": ["The defect may have further levels in its own layer's wider gap, since a charge whose orbital lies in the bands of Si can't be kept on it here."], "conventions": "Edges, levels and orbitals count from each functional's own valence edge of Si, where that layer comes nearest to the defect. A formation energy has the Fermi level there, and exchanges atoms with H₂ molecules. Atoms keep their numbers in the clean stack. The near atoms' places count from the defect's centre, with z across the layers. Each is at its periodic image nearest that, so a bond may cross the cell's edge. An IAO charge is an atom's charge in our DFT code's intrinsic atomic orbitals. A distortion includes any shift of whole layers against each other, which so small a cell can exaggerate.", "band_edges_eV": {"HSE06": {"Si": {"valence": 0.0, "conduction": 1.13}, "amorphous SiO₂": {"valence": -3.63, "conduction": 3.84}, "amorphous ZrO₂": {"valence": -3.09, "conduction": 1.97}}, "HISS": {"Si": {"valence": 0.0, "conduction": 1.41}, "amorphous SiO₂": {"valence": -4.14, "conduction": 4.4}, "amorphous ZrO₂": {"valence": -3.52, "conduction": 2.34}}, "TASK": {"Si": {"valence": 0.0, "conduction": 1.0}, "amorphous SiO₂": {"valence": -3.39, "conduction": 5.11}, "amorphous ZrO₂": {"valence": -2.83, "conduction": 1.84}}, "r²SCAN": {"Si": {"valence": 0.0, "conduction": 0.76}, "amorphous SiO₂": {"valence": -3.04, "conduction": 3.32}, "amorphous ZrO₂": {"valence": -2.63, "conduction": 1.36}}, "G₀W₀ from HSE06, in the bulk crystal, on HSE06's scale, with no like correction to the defect's levels": {"known_error": "G₀W₀'s edges aren't shown to be better than the hybrids'. It has no vertex terms or vibrations, its gap of Si is 1.41 eV, or 26% over the 1.12 measured at room temperature, and a start from r²SCAN made seven crystals' gaps 6 to 15% narrower.", "Si": {"valence": -0.55, "conduction": 0.86}}}, "lowest held charges as the Fermi level rises through the gap of Si": {"HSE06": ["+1", "−1"], "HISS": ["+1", "−1"], "TASK": ["−1"], "r²SCAN": ["+1", "−1"]}, "charge_transition_levels": [{"charges": "+1/−1", "eV": {"HSE06": 0.35, "HISS": 0.49, "TASK": -0.17, "r²SCAN": 0.04}, "against Si": {"in the gap": ["HSE06", "HISS", "r²SCAN"], "under the valence edge": ["TASK"]}, "in_HSE06": {"both_charges_can_be_the_lowest": true, "mass_weighted_distortion_angstrom_root_u": 9.7, "note": "The two charges differ in their bonds, so the distortion and any relaxation energy include that rebonding, which may have a barrier.", "from the edges of Si, eV": {"over_valence": 0.35, "under_conduction": 0.78}, "from the edges of amorphous SiO₂, eV": {"over_valence": 3.98, "under_conduction": 3.49}, "from the edges of amorphous ZrO₂, eV": {"over_valence": 3.44, "under_conduction": 1.62}, "eV in a cell of twice the area": 0.34}}], "charge_states": [{"charge": "+1", "formation_energy_eV": {"HSE06": 0.07, "HISS": -0.09, "r²SCAN": 0.41}, "in_HSE06": {"net_spin_moment_mu_B": 0, "atoms": [{"atom": "H290", "bonds_angstrom": {"O190": 0.981}, "iao_charge": 0.39}], "new_bonds_angstrom": {"O190–H290": 0.98}, "largest_move_of_a_host_atom_angstrom": {"within 5 Å": 0.33, "beyond": 0.11}, "included_correction_for_periodic_images_eV": -0.04, "near_atoms_angstrom": {"H290": [0.0, 0.0, 0.0], "O190": [-0.36, 0.28, 0.87], "O237": [0.89, -0.64, -1.37], "Si282": [-1.86, 1.01, 0.83], "Si251": [-0.39, -1.53, -1.93], "O221": [2.5, 0.48, 0.29], "Si217": [2.28, 0.29, -1.3], "Zr260": [1.76, 0.27, 2.04], "O220": [-1.8, -0.73, -1.92], "O169": [-2.35, 1.38, -0.66], "O289": [-0.68, -2.74, -0.93], "O129": [1.85, 1.72, -1.91], "O127": [-2.83, -0.07, 1.56], "O249": [1.11, 2.31, 2.09], "O259": [1.91, -1.79, 2.03], "O139": [-1.74, 2.4, 1.6], "Si160": [-2.95, 0.41, -1.82]}}, "change of HSE06's formation energy in a cell of twice the area, eV": 0.03, "higher_forms_without_the_electronic_search": {"r²SCAN": [{"eV_higher": 0.28, "net_spin_moment_mu_B": 0, "new_bonds_angstrom": {"O130–Si282": 1.71, "O165–Zr274": 2.43, "O169–H290": 0.97}, "broken_bonds_angstrom": {"O169–Si282": 3.61}}, {"eV_higher": 0.82, "net_spin_moment_mu_B": 0, "new_bonds_angstrom": {"O165–Zr274": 2.36, "O169–H290": 0.97}}, {"eV_higher": 1.01, "net_spin_moment_mu_B": 0, "new_bonds_angstrom": {"O242–H290": 0.98}}, {"eV_higher": 1.42, "net_spin_moment_mu_B": 0, "new_bonds_angstrom": {"H102–Si175": 1.62, "O242–H290": 0.96}, "broken_bonds_angstrom": {"Si175–O242": 3.4}}]}}, {"charge": "−1", "formation_energy_eV": {"HSE06": 0.77, "HISS": 0.89, "r²SCAN": 0.48}, "in_HSE06": {"net_spin_moment_mu_B": 0, "atoms": [{"atom": "H290", "bonds_angstrom": {"Zr140": 1.834}, "iao_charge": -0.28}, {"atom": "Zr140", "bonds_angstrom": {"H290": 1.834, "O201": 1.968, "O173": 2.031, "O252": 2.081, "O139": 2.183}, "iao_charge": 1.57, "iao_charge_in_the_clean_stack": 1.73}, {"atom": "O286", "bonds_angstrom": {"Zr182": 2.061, "Zr208": 2.064, "Zr239": 2.173}, "bond_angles_degrees": [99.0, 104.5, 106.1], "iao_charge": -0.77, "iao_charge_in_the_clean_stack": -0.77}], "new_bonds_angstrom": {"Zr140–H290": 1.83}, "broken_bonds_angstrom": {"Zr140–O286": 2.89}, "largest_move_of_a_host_atom_angstrom": {"within 5 Å": 0.57, "beyond": 0.26}, "localised_orbitals": [{"eV": -2.27, "spin": "both", "filling": 1.0, "share_on_the_near_atoms": 0.84, "largest_shares": {"H290": 0.61, "Zr140": 0.13}}], "included_correction_for_periodic_images_eV": -0.08, "near_atoms_angstrom": {"O190": [-0.31, 0.19, 1.28], "O237": [1.05, -0.72, -1.48], "Si282": [-1.76, 0.81, 0.96], "O169": [-2.08, 1.06, -0.6], "Si251": [-0.28, -1.54, -1.94], "Zr260": [1.59, 0.24, 1.96], "O221": [2.54, 0.49, 0.29], "Si217": [2.35, 0.26, -1.28], "O289": [-0.69, -2.64, -0.85], "O220": [-1.68, -0.79, -2.25], "O129": [1.92, 1.68, -1.97], "O127": [-2.89, -0.17, 1.6], "O259": [1.92, -1.81, 2.02], "O139": [-1.83, 2.29, 1.61], "Si160": [-2.8, 0.31, -1.82], "O249": [1.16, 2.34, 2.14], "H290": [-2.68, 3.67, -0.62], "O252": [-0.39, 4.25, 1.97], "Zr140": [-2.24, 4.35, 1.02], "O201": [-1.56, -4.9, 0.18], "Zr182": [-1.68, -3.29, 3.68], "O173": [-3.92, 4.09, 2.14], "O286": [-3.15, -4.45, 2.81], "Zr239": [-4.93, -3.21, 2.89], "Zr208": [-3.67, 5.03, 4.23]}}, "change of HSE06's formation energy in a cell of twice the area, eV": 0.01, "higher_forms_without_the_electronic_search": {"r²SCAN": [{"eV_higher": 1.3, "net_spin_moment_mu_B": 0, "new_bonds_angstrom": {"O190–Zr230": 2.2, "Si282–H290": 1.5}}, {"eV_higher": 1.63, "net_spin_moment_mu_B": 0, "new_bonds_angstrom": {"Si251–H290": 1.51}}, {"eV_higher": 1.86, "net_spin_moment_mu_B": 0, "new_bonds_angstrom": {"Si160–H290": 1.52}}, {"eV_higher": 1.93, "net_spin_moment_mu_B": 0, "new_bonds_angstrom": {"O121–Zr239": 2.65, "Si175–H290": 1.5}, "broken_bonds_angstrom": {"Zr239–O273": 2.84, "Zr239–O286": 2.99}}, {"eV_higher": 2.03, "net_spin_moment_mu_B": 0, "new_bonds_angstrom": {"O190–Zr230": 2.54, "Zr260–H290": 1.83}}]}}], "charges_tried_and_not_held": {"r²SCAN": {"0": "a hole lay in the stack's own filled states, wholly or in part"}}, "agreement_of_the_functionals": {"formation_energies_of_one_sign": "1 of 2"}, "run_times": ["r²SCAN relaxation in our DFT code, 22 runs (289 to 290 atoms): 106 to 1,671 s each on 16 vCPUs (AMD EPYC, AMD EPYC 9755, Intel Xeon).", "search of the defect's forms with the learned potential PET-MAD, 2 runs (290 atoms): 897 to 955 s each on 16 vCPUs (AMD EPYC).", "r²SCAN single point with a search for lower states in our DFT code, 3 runs (289 to 290 atoms): 267 to 520 s each on 16 vCPUs (AMD EPYC, Intel Xeon 6975P-C).", "r²SCAN rough single points on the proposed forms in our DFT code, 4 runs (290 atoms): 43 to 369 s each on 16 vCPUs (AMD EPYC, Intel Xeon).", "relaxations with a learned potential, and not DFT, 4 runs (290 atoms): 9 to 15 s each on one shared H100.", "HSE06 relaxation in our DFT code, 3 runs (289 to 290 atoms): 528 to 631 s each on 32 vCPUs (AMD EPYC, Intel Xeon).", "HSE06 single point with a search for lower states in our DFT code, 3 runs (289 to 290 atoms): 1,065 to 3,839 s each on 32 vCPUs (AMD EPYC, Intel Xeon).", "HISS single point with a search for lower states in our DFT code, 3 runs (289 to 290 atoms): 1,199 to 1,573 s each on 32 vCPUs (AMD EPYC).", "TASK single point with a search for lower states in our DFT code, 3 runs (289 to 290 atoms): 371 to 1,338 s each on 16 vCPUs (AMD EPYC, Intel Xeon).", "HSE06 relaxation in our DFT code, 3 runs (578 to 579 atoms): 58 to 70 s each on one H100."]}